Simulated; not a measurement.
{"formula": "CdZn4S5", "space_group": "P3m1", "property": "Seebeck coefficient against doping and temperature", "of": {"carriers": "holes"}, "method": {"name": "Boltzmann equation at a constant relaxation time, on HSE06's bands with spin–orbit coupling, as our own script fitted them to its levels and r²SCAN's", "program": "The DFT code and BoltzTraP2 26.3.1", "known_error": "In our only tests with gaps over 1 eV in r²SCAN, on three oxides and TiCoSb, whose gaps reach 2.2 eV, it fell short of all 14 measured coefficients, typically by a third. Our checks add no k-points between the lines that a note describes, so a value can occasionally be off by several times what they show, above all where many bands cross near an edge, as in a supercell."}, "notes": ["Each mass is that of one parabolic band with as many holes and the same conductivity or Seebeck coefficient.", "While one sign of carrier conducts, the coefficient depends on how the relaxation time changes with energy, and not on its length. The second set of values has scattering in proportion to the density of states, which in doped crystals missed measurements by more, nearly always falling short, and sometimes had the wrong sign.", "Doping only moves the Fermi level in the static crystal's bands, which is crude at 10²¹ per cm³. Phonon drag and polarons are left out, and whether the crystal can be so doped or so heated isn't calculated.", "The remaining notes are on the crystal's structure and ground state.", "The gap in r²SCAN is typically 20 to 30% too narrow, by our tests."], "caution": "Some of these results are doubtful; see the notes after them.", "structure": {"cell": {"a": 3.864, "c": 31.972}, "sites": [["Cd", "1a", 0, 0, 0], ["Cd", "1a", 0, 0, 0.2094], ["Zn", "1a", 0, 0, 0.4092], ["Zn", "1a", 0, 0, 0.6029], ["Zn", "1a", 0, 0, 0.7966], ["Zn", "1b", "1/3", "2/3", 0.1027], ["Zn", "1b", "1/3", "2/3", 0.3123], ["Zn", "1b", "1/3", "2/3", 0.506], ["Zn", "1b", "1/3", "2/3", 0.6998], ["Zn", "1b", "1/3", "2/3", 0.8932], ["S", "1a", 0, 0, 0.0791], ["S", "1a", 0, 0, 0.2885], ["S", "1a", 0, 0, 0.4822], ["S", "1a", 0, 0, 0.676], ["S", "1a", 0, 0, 0.8697], ["S", "1b", "1/3", "2/3", 0.1754], ["S", "1b", "1/3", "2/3", 0.3854], ["S", "1b", "1/3", "2/3", 0.5791], ["S", "1b", "1/3", "2/3", 0.7728], ["S", "1b", "1/3", "2/3", 0.9659]], "relaxed_in": "r²SCAN", "starting_structure": "a calculated one from the Materials Project"}, "values": {"net_doping_per_cm3": [1e+18, 1e+19, 1e+20, 1e+21], "seebeck_coefficient_microvolt_per_K": {"300 K": [486, 294, 130, 31], "600 K": [579, 381, 190, 63], "900 K": [629, 431, 237, 97]}, "seebeck_coefficient_with_scattering_by_density_of_states_microvolt_per_K": {"300 K": [435, 245, 111, 11], "600 K": [542, 346, 162, 12], "900 K": [585, 387, 193, 28]}, "seebeck_coefficient_by_axis_microvolt_per_K": {"a": {"300 K": [486, 294, 130, 31], "600 K": [579, 381, 190, 63], "900 K": [628, 430, 236, 96]}, "c": {"300 K": [null, null, null, null], "600 K": [null, null, null, null], "900 K": [null, null, null, null]}}, "conductivity_over_relaxation_time_1e18_per_ohm_m_s": {"300 K": [0.02, 0.2, 1.9, 17], "600 K": [0.019, 0.19, 1.9, 17], "900 K": [0.019, 0.19, 1.9, 17]}, "conductivity_over_relaxation_time_by_axis_1e18_per_ohm_m_s": {"a": {"300 K": [0.03, 0.29, 2.8, 25], "600 K": [0.029, 0.29, 2.9, 25], "900 K": [0.028, 0.28, 2.8, 25]}, "c": {"300 K": [null, null, null, null], "600 K": [null, null, null, null], "900 K": [null, null, null, null]}}, "fermi_level_below_the_valence_band_top_eV": {"300 K": [-0.09, -0.02, 0.07, 0.36], "600 K": [-0.22, -0.1, 0.04, 0.35], "900 K": [-0.38, -0.2, 0.0, 0.33]}, "conductivity_mass_in_electron_masses": {"300 K": [1.4, 1.4, 1.5, 1.7], "600 K": [1.5, 1.5, 1.5, 1.7], "900 K": [1.5, 1.5, 1.5, 1.7]}, "seebeck_mass_in_electron_masses": {"300 K": [0.94, 0.97, 1.1, 1.0], "600 K": [0.97, 0.97, 0.95, 1.1], "900 K": [0.95, 0.95, 0.94, 1.2]}, "highest_power_factor_over_relaxation_time_1e10_W_per_m_K2_s": {"300 K": 3.2, "600 K": 7.2, "900 K": 16}, "doping_at_that_power_factor_per_cm3": {"300 K": 1e+20, "600 K": 2e+20, "900 K": 1e+21}, "seebeck_coefficient_at_that_power_factor_microvolt_per_K": {"300 K": 132, "600 K": 157, "900 K": 97}, "with_a_coefficient_of_at_least_100_microvolt_per_K": {"highest_power_factor_over_relaxation_time_1e10_W_per_m_K2_s": {"900 K": 15}, "doping_at_that_power_factor_per_cm3": {"900 K": 9e+20}, "seebeck_coefficient_at_that_power_factor_microvolt_per_K": {"900 K": 100}}, "gap_of_these_bands_eV": 2.54}, "ground_state": {"method": "r²SCAN", "program": "dft", "energy_above_hull_meV_per_atom": 23, "magnetic_order": "none"}, "notes_on_the_results": {"notes": ["The bands are r²SCAN's, corrected by a fit to HSE06's own levels at 35 k-points. Near the edges the fit misses a point that is left out of it by about 1 meV, on average.", "The bands have a gap of 2.54 eV, against a gap of 1.95 eV in r²SCAN with spin–orbit coupling.", "The sums count the calculated bands' states within 1.2 eV of the band edges, with BoltzTraP2's limit on the Fermi function's argument (fd._FD_XMAX) set to 60. For the second set, our script finds the mean squared velocity at each energy in bins of 0.005 meV, on up to eight randomly shifted k-meshes.", "BoltzTraP2 interpolated the bands from 239 k-points that symmetry leaves distinct, and misses further points near the edges by about 1 meV. The crystal's lattice planes lie up to 32.0 Å apart, so each k-point near a band edge was put on a line of 16 across the zone, at right angles to those planes. As a check, the sums were repeated with lines of half as many, and with a Fourier series that is smoother from one line to the next, each time with other random shifts. That changes the given tables of Seebeck coefficients and conductivities by 4% or less, with a coefficient's size taken as at least 86 μV/K and at most 500. Any that it changes by over 5%, or doesn't give, is null, as is an axis's coefficient wherever its conductivity is. So is any mass or power factor that rests on one, or itself changes by over 10%, or whose best doping isn't settled. The values along an axis are null wherever it conducts under 2% as well as the best, since the fit's errors of a few meV can exceed the bands' own dispersion along it.", "The values without an axis are for grains of all orientations side by side. It can conduct under 5% as well along c as it does at best, so the coefficient there is of little use.", "The highest power factor is sought among the dopings of 10¹⁷ to 10²¹ per cm³ that give the coefficient the carriers' own sign, and leave the Fermi level within 0.5 eV of the gap. At 900 K it is still rising at one of those limits. At 900 K its coefficient is under 100 μV/K in size, so the carriers' own conduction of heat would leave a poor thermoelectric."]}, "run_times": {"this_property": ["r²SCAN+SOC single point with band energies, 4 runs (20 atoms, 36 k-points): from 18 s (bands at 5 k-points) to 46 s (bands at 34 k-points) on 16 vCPUs (AMD EPYC), summing to 2.0 min.", "Gaussian-process model of a hybrid's correction to the bands, 3 runs: 1 to 2 s each on 4 vCPUs (AMD EPYC), summing to 5 s.", "HSE06+SOC single point with band energies, 5 runs (20 atoms, 25 k-points, bands at 6 k-points, light settings): 3.6 to 4.5 min each on 32 vCPUs (AMD EPYC), summing to 20 min.", "r²SCAN+SOC single point with band energies, 3 runs (20 atoms, 36 k-points): from 2.5 min (bands at 67 k-points) to 5.1 min (bands at 68 k-points) on 16 vCPUs (Intel Xeon), summing to 11 min.", "BoltzTraP2, band interpolation and Boltzmann transport, 3 runs (20 atoms, 44 bands): from 38 s (127 irreducible k-points) to 3.2 min (239 irreducible k-points) on 4 vCPUs (AMD EPYC), summing to 6.5 min.", "Together these used 15 vCPU-hours."]}}